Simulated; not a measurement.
{"formula": "NdPt2", "space_group": "Fd-3m", "property": "relaxed structure and ground state", "method": {"name": "r²SCAN-L", "program": "VASP 6.6.1", "in_general": "The crystal is relaxed with density functional theory in VASP, a plane-wave PAW code, using r²SCAN-L, a meta-GGA functional that takes the density's Laplacian in place of the orbitals' kinetic energy, with spin. DFT starts from a learned potential's guess (PET-MAD or PET-OMat) where that lies near the starting structure, and from the starting structure too where the guess goes far. A few collinear magnetic orders are tried wherever a moment survives, and the relaxation keeps the starting symmetry unless such an order lowers it. All this is at 0 K, for perfectly ordered crystals, without zero-point energy, spin–orbit coupling, a Hubbard U or long-range dispersion forces. VASP gives the energies, forces and stresses, and our own optimiser moves the atoms and the cell, with the stress corrected for the finite cutoff. With moments it converges badly in VASP at these settings. In our tests on 16 small magnets a tenth of its runs failed, and only four crystals had a result after four or more hours on 16 CPUs. Four elements that it doesn't take here converged in it to energies that seem too low by over 0.1 eV per atom, and a compound could do the same.", "caveats": ["Holding 4f in the core can leave false steps in formation energy against La and Lu, which keep it in the valence. We haven't measured them in r²SCAN-L. A frozen 4f shell overstates the lanthanides' contraction. In our r²SCAN tests against measured cells, insulators' volumes were typically 2% too large with Pr or Nd and 1 to 2% too small with Dy to Tm, against 0.5% too large with Y, La or Lu.", "In our tests this functional took one or more elements, which it isn't run on, to energies that seem too low by over 0.1 eV per atom. A compound could do the same.", "Our PAW files hold the 4f electrons of Nd in the core, as those of a trivalent ion, so its 4f moments and levels are left out unless a method treats that shell by name."]}, "notes": ["Nd is calculated as trivalent, with its 4f electrons held in the core, so their moment and levels are left out.", "Holding 4f in the core can leave false steps in formation energy against La and Lu, which keep it in the valence. We haven't measured them in r²SCAN-L. A frozen 4f shell overstates the lanthanides' contraction. In our r²SCAN tests against measured cells, insulators' volumes were typically 2% too large with Pr or Nd and 1 to 2% too small with Dy to Tm, against 0.5% too large with Y, La or Lu."], "values": {"volume_Å3_per_atom": 19.84, "density_g_per_cm3": 14.91, "formation_energy_eV_per_atom": -1.073, "band_gap_eV": 0.0, "magnetic_order_without_4f_moments": "none"}, "structure": {"origin_choice": 2, "cell": {"a": 7.809}, "sites": [["Nd", "8a", 0.125, 0.125, 0.125], ["Pt", "16d", 0.5, 0.5, 0.5]], "relaxed_in": "r²SCAN-L", "starting_structure": "a measured one from the Crystallography Open Database", "before_relaxation": {"space_group": "Fd-3m", "origin_choice": 2, "cell": {"a": 7.694}, "sites": [["Nd", "8a", 0.125, 0.125, 0.125], ["Pt", "16d", 0.5, 0.5, 0.5]]}}, "measured": ["Measured at an unlisted temperature: a = 7.694 Å (Compton and Matthias, Acta Crystallographica 12, 651, 1959; COD 2310887). The relaxed volume is 4.5% larger."], "notes_on_the_results": {"notes": ["Relaxed NdPt₂: space group Fd-3m, 6 atoms in the primitive cell, 19.84 Å³ per atom, 14.91 g/cm³", "Neighbours: Nd has 12 Pt at 3.24 Å and 4 Nd at 3.38 Å. Pt has 6 Pt at 2.76 Å and 6 Nd at 3.24 Å [icosahedron].", "Formation energy: −1.073 eV per atom, from double hcp Nd (space group P6_3/mmc) and fcc Pt (space group Fm-3m).", "Magnetism: no moments. No lower state came from starting with parallel spins. Nd's 4f moment is left out, since its 4f electrons are held in the core.", "Band gap (r²SCAN-L): none, so it is a metal. The density of states at the Fermi level, averaged over about 0.1 eV, is 0.31 per eV per atom."]}, "run_times": {"this_calculation": ["The learned potential PET-OMat, first guess at the structure, which DFT may not use (6 atoms): 8 s on 4 vCPUs (Intel Xeon).", "VASP, r²SCAN-L single point, 4 runs (6 atoms): from 84 s (6×6×6 k-mesh, light settings) to 3.6 min (7×7×7 k-mesh) on 4 vCPUs (AMD EPYC), summing to 11 min.", "The learned potential PET-OMat, finite-difference Hessian to precondition DFT's relaxation (6 atoms): 12 s on 4 vCPUs (AMD EPYC).", "VASP, r²SCAN-L relaxation (6 atoms, 6×6×6 k-mesh, 3 steps): 5.7 min on 4 vCPUs (AMD EPYC).", "VASP, r²SCAN-L single point with band energies (6 atoms, 7×7×7 k-mesh, bands at 45 k-points): 4.7 min on 4 vCPUs (AMD EPYC).", "Together these used 87 vCPU-minutes."]}}